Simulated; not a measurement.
{"formula": "SrZn(AsO4)(OH)", "space_group": "P2_12_12_1", "property": "electric field gradients and quadrupole couplings", "method": {"name": "r²SCAN", "program": "dft", "known_error": "In our tests on 74 crystals, 83 quadrupole couplings of various elements lay typically 10% from the measured ones, and within 25% four times in five, though small ones can be far off."}, "notes": ["The gradients are for atoms at rest. Vzz is the tensor's principal value of largest size. A coupling is the size of eQVzz/h, for the isotope's tabulated quadrupole moment Q (Stone, IAEA, INDC(NDS)-0833, 2021). A site's number counts its element's sites in the structure's order.", "Our tests had no ²H. Where water or a CH₃, NH₃ or NH₄ group turns, a measured coupling is an average, and can be far smaller.", "The remaining notes are on the crystal's structure and ground state.", "The gap in r²SCAN is typically 20 to 30% too narrow, by our tests."], "caution": "Some of these results are doubtful; see the notes after them.", "values": {"sites": {"Sr": {"Vzz_1e21_V_per_m2": -5.04, "asymmetry": 0.32, "isotope": "87Sr", "quadrupole_coupling_size_MHz": 37.1, "highest_NQR_line_MHz": 6.14}, "Zn": {"Vzz_1e21_V_per_m2": -9.8, "asymmetry": 0.29, "isotope": "67Zn", "quadrupole_coupling_size_MHz": 28.9, "highest_NQR_line_MHz": 8.53}, "H": {"Vzz_1e21_V_per_m2": 3.59, "asymmetry": 0.03, "isotope": "2H", "quadrupole_coupling_size_MHz": 0.248, "highest_NQR_line_MHz": 0.188}, "As": {"Vzz_1e21_V_per_m2": 2.47, "asymmetry": 0.85, "Vzz_axis": "at 65° to its shortest bond (to O)", "isotope": "75As", "quadrupole_coupling_size_MHz": 18.6, "highest_NQR_line_MHz": 10.4}, "O1": {"Vzz_1e21_V_per_m2": 9.88, "asymmetry": 0.49, "isotope": "17O", "quadrupole_coupling_size_MHz": 6.11, "highest_NQR_line_MHz": 1.76}, "O2": {"Vzz_1e21_V_per_m2": 12.9, "asymmetry": 0.2, "isotope": "17O", "quadrupole_coupling_size_MHz": 8.01, "highest_NQR_line_MHz": 2.38}, "O3": {"Vzz_1e21_V_per_m2": 12.6, "asymmetry": 0.04, "isotope": "17O", "quadrupole_coupling_size_MHz": 7.78, "highest_NQR_line_MHz": 2.33}, "O4": {"Vzz_1e21_V_per_m2": 13.2, "asymmetry": 0.11, "isotope": "17O", "quadrupole_coupling_size_MHz": 8.17, "highest_NQR_line_MHz": 2.44}, "O5": {"Vzz_1e21_V_per_m2": 13.1, "asymmetry": 0.16, "isotope": "17O", "quadrupole_coupling_size_MHz": 8.11, "highest_NQR_line_MHz": 2.42}}}, "structure": {"cell": {"a": 6.035, "b": 7.656, "c": 9.276}, "sites": [["Sr", "4a", 0.0278, 0.1341, 0.1687], ["Zn", "4a", 0.2345, 0.268, 0.5094], ["H", "4a", 0.0144, 0.0031, 0.4917], ["As", "4a", 0.0136, 0.6217, 0.6841], ["O", "4a", 0.005, 0.1115, 0.4365], ["O", "4a", 0.0096, 0.9462, 0.9293], ["O", "4a", 0.0671, 0.7917, 0.5728], ["O", "4a", 0.2288, 0.1457, 0.725], ["O", "4a", 0.2392, 0.6078, 0.7931]], "relaxed_in": "r²SCAN", "starting_structure": "a calculated one from the Materials Project"}, "ground_state": {"method": "r²SCAN", "program": "dft", "energy_above_hull_meV_per_atom": 0, "magnetic_order": "none"}, "notes_on_the_results": {"notes": ["By Löwdin's projections, As's p orbital along the axis of Vzz holds 0.67 electrons, and the two across it 0.67 each on average. These counts move charge from anions to cations, so they compare only between sites with like neighbours, and to about 0.03 electron. In our tests an imbalance of under 0.2 electron followed the gradient poorly.", "Where the asymmetry is near 1, Vzz's sign and axis say little."]}, "run_times": {"this_property": ["r²SCAN single point with electric field gradients (36 atoms, 90 k-points): 22 s on 16 vCPUs (AMD EPYC).", "r²SCAN single point (36 atoms, 90 k-points): 27 s on 16 vCPUs (AMD EPYC).", "Together these used 13 vCPU-minutes."]}}